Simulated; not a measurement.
{"material": "amorphous As₅₀Ge₂₀Se₃₀", "nominal_atomic_percent": {"As": 50.0, "Ge": 20.0, "Se": 30.0}, "how_its_cells_were_made": "A learned potential (a NEP) cooled 6 melts of about 100 atoms (starting temperature 1200 K) at 0.7 K/ps, under 0.3 GPa, and another, PET-MAD, annealed them. VASP, in r²SCAN+rVV10 without spin, then relaxed each glass's atoms and volume at 0 K. The melts were cooled under a load, which was chosen to bring six trial glasses near their measured densities. So fast a quench leaves more disorder than a real glass has, and the composition may really crystallise or unmix.", "cell": "Number 6 of 6. One cell's values scatter about the glass's.", "atoms_in_the_cell": {"As": 50, "Ge": 20, "Se": 30}, "structure": {"method": "A learned potential's quench, last relaxed in r²SCAN+rVV10 by our DFT code.", "cubic_cell_side_angstrom": 13.886, "positions_angstrom": {"As": [[6.02, 11.56, 11.11], [11.04, 7.5, 10.12], [9.2, 1.01, 10.43], [8.69, 11.05, 1.36], [12.22, 3.35, 2.55], [11.38, 12.02, 13.83], [2.1, 10.56, 2.62], [0.65, 9.16, 1.1], [1.3, 1.26, 5.64], [10.06, 10.76, 6.44], [10.04, 8.92, 11.8], [10.77, 7.95, 0.12], [1.37, 6.77, 3.65], [6.07, 6.6, 6.76], [7.81, 13.52, 5.8], [3.23, 12.23, 1.22], [8.15, 5.17, 6.68], [9.98, 3.4, 1.37], [11.04, 9.99, 1.41], [5.54, 10.17, 7.59], [7.24, 3.17, 7.82], [6.58, 4.87, 9.53], [10.79, 2.3, 11.81], [12.81, 10.35, 9.34], [2.96, 7.03, 11.88], [6.43, 1.6, 5.14], [8.17, 4.82, 4.25], [11.78, 0.71, 5.51], [2.14, 1.57, 13.76], [7.06, 1.62, 11.44], [7.85, 12.1, 12.81], [8.72, 13.39, 3.54], [5.34, 6.42, 4.41], [10.12, 1.25, 0.09], [0.65, 8.64, 9.54], [7.17, 8.78, 6.24], [0.45, 10.05, 12.72], [6.99, 11.77, 8.85], [11.12, 2.95, 4.74], [9.56, 2.49, 8.47], [12.88, 8.08, 5.73], [4.69, 8.54, 9.21], [8.99, 2.61, 3.56], [10.91, 6.87, 6.69], [4.98, 7.72, 13.03], [10.07, 11.64, 11.77], [9.29, 8.68, 7.61], [13.61, 12.38, 12.79], [1.97, 1.61, 3.28], [7.72, 0.65, 13.58]], "Ge": [[0.98, 7.83, 7.2], [0.33, 12.23, 8.48], [2.06, 1.31, 9.82], [10.23, 6.2, 4.36], [3.18, 4.57, 11.75], [8.61, 7.58, 1.29], [6.03, 9.07, 11.21], [2.76, 9.92, 9.91], [13.17, 6.72, 10.92], [3.68, 13.7, 3.18], [9.78, 0.51, 6.96], [1.69, 7.13, 0.1], [3.36, 7.92, 4.51], [7.53, 4.03, 11.61], [1.13, 13.41, 0.7], [2.03, 5.02, 5.26], [12.39, 10.17, 6.87], [1.08, 3.27, 11.1], [4.74, 0.38, 6.43], [6.18, 5.52, 13.1]], "Se": [[13.82, 11.91, 6.13], [2.33, 5.91, 7.45], [4.37, 3.88, 9.76], [11.06, 12.89, 4.0], [8.07, 7.82, 10.95], [13.52, 4.69, 9.77], [0.26, 3.43, 5.69], [3.14, 2.07, 6.93], [0.08, 0.2, 2.76], [12.03, 5.76, 2.82], [2.79, 0.18, 11.91], [4.47, 3.9, 13.66], [3.82, 12.45, 5.22], [7.78, 11.18, 3.55], [13.6, 0.47, 9.25], [2.48, 9.39, 6.18], [9.23, 8.19, 3.52], [2.7, 12.0, 8.77], [13.5, 6.18, 13.19], [2.47, 5.64, 1.81], [10.36, 12.4, 8.25], [5.78, 0.95, 2.89], [0.03, 2.53, 13.15], [5.66, 13.83, 8.61], [4.22, 4.29, 4.59], [7.26, 5.64, 1.33], [2.79, 10.39, 12.26], [9.87, 4.51, 11.7], [7.2, 9.35, 0.6], [4.16, 9.36, 2.81]]}}, "density": {"method": "The volume that VASP's r²SCAN+rVV10 gave after the learned potential's quench.", "known_error": "It was about 4% under the measured density in 32 chalcogenide glasses and films.", "g_per_cm3": 4.69}, "thermal_conductivity": {"method": "Calculated by the harmonic theory of Allen and Feldman, in r²SCAN+rVV10 without spin, by our plane-wave PAW DFT code. That relaxed the cell's atoms again at its volume, to 0.003 eV/Å, and found its force constants by perturbation theory, at 300 eV and Γ. They were interpolated to 4×4×4 wavevectors, with the long-ranged forces of the Born charges. A mode's diffusivity sums its couplings to the others by the heat flux, and we gave that sum's delta function a Gaussian's standard deviation of 0.44 meV, which is four spacings of the lower half of the modes. The modes have Bose–Einstein statistics, and the structure is frozen at every temperature. Anharmonicity, the long free paths of sound waves, any electrons' heat and a film's interfaces are left out.", "known_error": "It usually reads low, and it failed its check on changes. For about 35 chalcogenide glasses and films at room temperature, it gave a median of about 0.75 of the measured value, and 0.6 to 1.15 for eight in ten. Most bulk selenides read about 0.7, as did Ge₂Sb₂Te₅, the best-measured film, while one laboratory's films and two Te-rich glasses mostly read high. It followed the changes among bulk Ge–Ga–Se glasses, but among like tellurides it did worse than assuming none. Other temperatures are unchecked, and many such glasses soften or crystallise below 600 K.", "at_300_k_w_per_m_k": 0.192, "along_x_y_and_z_at_300_k_w_per_m_k": [0.175, 0.204, 0.198], "by_temperature_w_per_m_k": {"100 K": 0.17, "150 K": 0.183, "200 K": 0.188, "250 K": 0.191, "300 K": 0.192, "400 K": 0.194, "500 K": 0.195, "600 K": 0.195}}, "dielectric_response": {"method": "Perturbation theory in r²SCAN+rVV10 by our DFT code, on one shifted k-point, with the ions' part from the harmonic modes at Γ. One soft mode can dominate that part in a cell.", "known_error": "These weren't checked against measurements, and defect levels in a quenched cell's gap can inflate them. In 99 chalcogenide cells the electronic constant was a median 6% above that of a method in VASP, and the static one 9%. In this cell, the program warned that the k-points may be too few for this response.", "electronic_dielectric_constant": 11.4, "static_dielectric_constant": 14.9, "mean_born_charges_e": {"As": 0.13, "Ge": 2.08, "Se": -1.6}}, "run_times": ["r²SCAN+rVV10 relaxation, perturbation theory with a field and Allen–Feldman sums in our DFT code (100 atoms): 1,146 s on 16 vCPUs (AMD EPYC)."]}